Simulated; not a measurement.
{"material": "amorphous Hf₆₃Lu₁₉Zr₁₀Ta₈ oxide", "family": "amorphous high-κ oxides", "design": {"base": "Hf", "second": "Lu", "second_percent": 19, "third": "Ta", "third_percent": 8, "fourth": "Zr", "fourth_percent": 10, "nitrogen": 0}, "nominal_atomic_percent": {"Hf": 21.39, "Lu": 6.45, "O": 66.04, "Ta": 2.72, "Zr": 3.4}, "method": "One cell of this glass, which learned potentials quenched from the melt and DFT then relaxed. One cell's values scatter about the glass's. Springs kept the hot anions from pairing. So fast a quench leaves more disorder than a real glass has, and the composition may really crystallise or unmix. VASP then calculated the cells in r²SCAN+rVV10 at one k-point, without spin. A cell counts as relaxed if no force is over 0.15 eV/Å. A learned potential proposes how the ions follow a strain or a field, and directions in which it slides are pinned. That can leave one cell's modulus a fifth too high. The moduli are Voigt's averages, an upper bound. Neighbours are counted within 1.32 times the cation's usual distance to its three nearest anions, and their means are over the cations. The mean bond length averages each kind of bond's median. The formation energy is from the elements' crystals and molecules, whose runs had their own cutoff and k-meshes, with no correction. The electrons' responses are plain r²SCAN's. The spectrum is of independent electrons on a finer mesh, with the empty bands raised by HSE06's shift. Tauc's line is fitted where α is 30,000 to 200,000 per cm, and no gap is given where it ends well below the cells' lowest transitions. The index is at 633 nm, from ε∞ in a finite field, with that spectrum's dispersion.", "check_against_measurements": {"summary": "Against measurements on dense films and bulk glasses of oxides and oxynitrides, this method's mean error, and its root-mean-square error in a change, were: density 1% low and 5% (45 cases); Young's modulus 18% low and 21% (29 cases); index 1% high and 3% (34 cases); dielectric constant κ 3% low and 37% (76 cases); Tauc gap 13% low and 23% (31 cases, and 1 with no value). Over amorphous materials of all sorts, they were 1% high and 2% for 50 bond lengths, and 1% high and 13% for 53 coordination numbers. No formation energy or thermal conductivity was compared.", "properties": {"density": {"bar": "met", "least_change_taken_as_resolved": "12%"}, "Young's modulus": {"bar": "missed, with an error in a change of 21% (23% among films), against a bar of 11% and 64% for predicting no change", "least_change_taken_as_resolved": "26%"}, "refractive index": {"bar": "missed, with an error in a change of 4.1% among films, against a bar of 3.5% and 19% for predicting no change", "least_change_taken_as_resolved": "7%"}, "dielectric constant κ": {"bar": "missed, with an error in a change of 37% (45% among films), against a bar of 15% and 90% for predicting no change", "least_change_taken_as_resolved": "57%"}, "Tauc gap": {"bar": "missed, with an error in a change of 23%, against a bar of 9% and 39% for predicting no change", "least_change_taken_as_resolved": "26%"}, "mean bond length": {"bar": "missed, with an error in a change of 2.7% among films, against a bar of 2% and 22% for predicting no change", "least_change_taken_as_resolved": "4%"}, "mean coordination number": {"bar": "missed, with an error in a change of 13% (15% among films), against a bar of 10% and 69% for predicting no change", "least_change_taken_as_resolved": "17%"}}}, "atoms_in_the_cell": {"Hf": 21, "Lu": 6, "O": 64, "Ta": 2, "Zr": 4}, "density_g_per_cm3": 8.752, "youngs_modulus_gpa": 96.328, "mean_coordination": 6.242, "mean_bond_length_angstrom": 2.116, "formation_energy_ev_per_atom": -3.658, "static_dielectric_constant": 17.389, "refractive_index": 2.071, "tauc_gap_ev": 5.296, "bulk_modulus_gpa": 112.951, "shear_modulus_gpa": 35.47, "electronic_dielectric_constant": 4.16, "hse06_gap_between_levels_at_gamma_ev": 5.183, "failures": [], "structure_from_the_learned_potential": {"cubic_cell_side_angstrom": 10.789, "positions_angstrom": {"Hf": [[8.596, 0.325, 3.321], [1.755, 1.517, 8.562], [9.875, 6.678, 9.559], [6.216, 5.769, 5.005], [0.056, 4.821, 6.796], [1.032, 2.359, 4.057], [4.951, 3.055, 2.822], [3.016, 5.659, 3.117], [10.45, 8.301, 1.857], [9.784, 1.607, 6.9], [0.69, 9.831, 6.044], [4.154, 0.377, 4.336], [8.09, 4.374, 8.377], [2.28, 8.666, 3.462], [6.203, 8.915, 3.489], [7.531, 10.042, 6.336], [4.63, 5.757, 0.3], [2.987, 7.147, 6.6], [8.029, 3.331, 4.837], [7.986, 1.29, 9.619], [4.528, 10.245, 8.597]], "Lu": [[9.198, 7.458, 5.313], [2.521, 8.124, 0.004], [4.415, 3.111, 6.085], [5.332, 0.063, 1.09], [10.601, 2.806, 0.245], [2.161, 0.613, 0.983]], "O": [[3.58, 7.017, 1.56], [7.127, 7.553, 6.09], [4.905, 6.288, 6.502], [9.312, 6.003, 7.576], [6.659, 5.608, 0.842], [8.65, 1.937, 0.6], [5.849, 6.995, 3.511], [5.646, 10.019, 5.181], [0.75, 2.875, 7.167], [9.463, 7.114, 3.182], [1.211, 6.805, 2.613], [0.348, 0.329, 7.613], [6.587, 8.774, 1.346], [3.894, 1.25, 2.38], [6.089, 0.502, 9.946], [0.406, 8.907, 4.129], [0.635, 5.498, 8.738], [2.321, 5.264, 6.974], [1.595, 4.324, 3.429], [0.16, 6.101, 5.311], [1.365, 8.2, 6.927], [8.343, 0.43, 7.853], [4.321, 4.321, 9.758], [2.833, 0.03, 7.799], [6.736, 0.113, 2.7], [10.265, 3.589, 4.63], [8.281, 5.394, 4.756], [9.037, 4.922, 10.069], [9.54, 2.446, 8.937], [9.578, 10.055, 1.972], [8.192, 1.148, 5.424], [2.838, 1.996, 4.889], [4.351, 4.595, 4.343], [8.04, 9.348, 4.319], [7.986, 7.691, 9.304], [5.488, 7.356, 10.076], [9.72, 4.306, 1.796], [6.699, 4.108, 3.239], [5.143, 1.378, 7.631], [5.969, 2.562, 1.147], [10.767, 0.889, 5.018], [0.417, 7.85, 10.594], [2.545, 10.045, 4.938], [4.063, 8.281, 7.924], [3.916, 4.445, 1.734], [5.389, 1.982, 4.512], [4.257, 9.567, 2.95], [3.475, 1.397, 10.156], [2.964, 6.297, 9.792], [6.448, 3.912, 6.042], [6.318, 9.472, 7.858], [1.583, 3.446, 9.976], [9.044, 7.212, 0.732], [1.646, 9.373, 1.652], [8.422, 2.328, 3.085], [3.275, 3.049, 7.989], [3.081, 7.162, 4.573], [6.57, 5.52, 8.425], [9.482, 9.304, 6.408], [3.86, 9.742, 10.54], [0.788, 0.981, 10.264], [0.887, 1.875, 2.14], [9.006, 3.558, 6.717], [6.962, 2.952, 9.322]], "Ta": [[7.208, 7.387, 0.259], [2.46, 4.668, 8.899]], "Zr": [[10.493, 5.368, 3.395], [4.948, 2.415, 9.325], [6.042, 7.371, 7.897], [7.785, 3.626, 1.518]]}}, "structure_relaxed_by_dft": {"cubic_cell_side_angstrom": 10.751, "positions_angstrom": {"Hf": [[8.625, 0.337, 3.35], [1.741, 1.507, 8.538], [9.831, 6.65, 9.506], [6.222, 5.775, 4.965], [0.029, 4.785, 6.741], [1.028, 2.362, 4.055], [4.929, 3.06, 2.81], [2.991, 5.656, 3.075], [10.426, 8.256, 1.818], [9.732, 1.595, 6.883], [0.718, 9.804, 6.072], [4.164, 0.391, 4.351], [8.038, 4.353, 8.349], [2.273, 8.658, 3.466], [6.21, 8.905, 3.474], [7.496, 10.021, 6.33], [4.61, 5.719, 0.267], [2.965, 7.097, 6.577], [7.983, 3.306, 4.819], [7.982, 1.269, 9.608], [4.513, 10.213, 8.568]], "Lu": [[9.19, 7.465, 5.291], [2.53, 8.103, 10.707], [4.367, 3.185, 6.051], [5.364, 0.089, 1.107], [10.585, 2.781, 0.292], [2.19, 0.579, 0.974]], "O": [[3.558, 6.981, 1.529], [7.093, 7.496, 6.053], [4.872, 6.25, 6.467], [9.254, 5.973, 7.544], [6.621, 5.576, 0.832], [8.625, 1.933, 0.619], [5.835, 6.983, 3.459], [5.645, 9.985, 5.183], [0.747, 2.852, 7.124], [9.422, 7.106, 3.153], [1.193, 6.793, 2.598], [0.322, 0.33, 7.618], [6.584, 8.786, 1.336], [3.889, 1.256, 2.387], [6.07, 0.5, 9.886], [0.409, 8.862, 4.176], [0.625, 5.471, 8.683], [2.318, 5.201, 6.912], [1.581, 4.303, 3.406], [0.194, 6.095, 5.293], [1.352, 8.157, 6.949], [8.286, 0.444, 7.826], [4.28, 4.265, 9.718], [2.8, 0.006, 7.751], [6.748, 0.127, 2.734], [10.236, 3.585, 4.654], [8.291, 5.371, 4.718], [8.987, 4.896, 10.043], [9.508, 2.438, 8.911], [9.561, 10.013, 1.977], [8.151, 1.152, 5.408], [2.836, 2.019, 4.873], [4.332, 4.609, 4.296], [8.038, 9.314, 4.325], [7.943, 7.66, 9.257], [5.448, 7.358, 10.052], [9.698, 4.289, 1.796], [6.681, 4.113, 3.23], [5.122, 1.346, 7.555], [5.957, 2.534, 1.146], [10.704, 0.871, 4.984], [0.413, 7.827, 10.526], [2.542, 10.04, 4.941], [4.028, 8.246, 7.911], [3.886, 4.421, 1.703], [5.391, 2.009, 4.506], [4.256, 9.542, 2.969], [3.456, 1.385, 10.078], [2.954, 6.254, 9.727], [6.43, 3.944, 6.031], [6.292, 9.421, 7.842], [1.566, 3.4, 9.927], [9.015, 7.17, 0.713], [1.639, 9.32, 1.644], [8.413, 2.329, 3.074], [3.255, 3.011, 7.945], [3.058, 7.143, 4.555], [6.497, 5.485, 8.455], [9.456, 9.297, 6.424], [3.854, 9.746, 10.531], [0.778, 0.939, 10.241], [0.893, 1.851, 2.151], [8.951, 3.529, 6.7], [6.944, 2.925, 9.301]], "Ta": [[7.174, 7.368, 0.26], [2.434, 4.628, 8.844]], "Zr": [[10.441, 5.354, 3.393], [4.941, 2.393, 9.255], [6.003, 7.334, 7.873], [7.754, 3.635, 1.496]]}}, "run_times": ["melt and quench on the learned potential PET-MAD-S 1.6 (with VASP's single points, to correct its pressure), 6 runs (97 to 103 atoms): 6,961 to 12,573 s each on 4 vCPUs (AMD EPYC).", "r²SCAN+rVV10 relaxation in VASP, 6 runs (97 to 103 atoms): 1,513 to 3,397 s each on 16 vCPUs (AMD EPYC, Intel Xeon).", "r²SCAN response to a field in VASP, 4 runs (97 to 103 atoms): 2,583 to 4,233 s each on 16 vCPUs (AMD EPYC).", "r²SCAN+rVV10 force constants in VASP, 4 runs (97 to 103 atoms): 841 to 1,704 s each on 16 vCPUs (AMD EPYC).", "r²SCAN+rVV10 elastic constants in VASP, 6 runs (97 to 103 atoms): 1,277 to 2,294 s each on 16 vCPUs (AMD EPYC, Intel Xeon).", "HSE06 levels in VASP, 4 runs (97 to 103 atoms): 451 to 642 s each on 16 vCPUs (AMD EPYC, Intel Xeon).", "r²SCAN optical spectrum in VASP, 4 runs (97 to 103 atoms): 885 to 1,385 s each on 16 vCPUs (AMD EPYC, Intel Xeon)."]}